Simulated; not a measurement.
{"formula": "SrAu3Ge", "space_group": "P4/nmm", "property": "barrier to an atom's migration", "of": {"atom": "Au", "mechanism": "interstitial", "path": "the easiest"}, "method": {"name": "r²SCAN in a supercell, on paths from nudged elastic bands in the learned potential PET-MAD", "program": "The DFT code, with UPET 0.3.1 and ASE 3.30 for the paths", "known_error": "For self-interstitials in our tests, plain r²SCAN was within 0.06 eV of the measured barrier in four pure metals, and 0.8 eV above it in platinum."}, "notes": ["The barrier is the least energy, above the lowest form of one isolated interstitial, at which the hops that were found join into an endless path. The energy to make the interstitial, its binding to other defects, and zero-point motion are left out.", "The supercell has 80 atoms and repeats every 12.6 Å, with the crystal's lattice held. The interstitial is neutral, since the crystal is a metal.", "The potential's own figures, the hops' lengths and the size corrections come from structures that the learned potential PET-MAD relaxed and DFT didn't. The potential was trained on r²SCAN.", "Each energy has its own size correction, for the strain between the defect and its periodic copies, which the potential finds in a cell of 320 atoms.", "An element's sites are numbered in the order in which the structure lists them.", "The search follows a limited number of forms and hops, and can miss a lower path.", "Fixed settings of the search for hops, unless a run says otherwise: BFGS relaxes the defect's forms to 0.015 eV/Å or for 150 steps, whichever comes first. Each hop is first relaxed halfway along, in up to 5 of the roomiest ways past the atoms in between. Only hops that may bear on a barrier, and a few more, get a band, by one of those ways. Another way gets one only if its middle lies below that band's top, so a lower way can be missed. A band starts with 5 to 9 images between its ends, and has springs of 1 eV/Å² and the improved tangent. FIRE moves it to 0.3 eV/Å or for 25 steps, and then, with its top image climbing and looser limits for the others, to 0.04 eV/Å or for 80 steps. A band that passes a resting place is split there. A top image that hasn't settled is then moved on its own, by BFGS. A hop is given up if its ends relax to other places, if over 0.12 eV/Å is left on its top image, or if an atom jumps over 2.2 Å between images. In a larger cell BFGS relaxes each form and saddle to 0.01 eV/Å or for 110 steps, with a saddle kept from moving along its unstable mode, or along its band if none is found. It counts as lost there if its fastest atom's distance to one of its 4 nearest neighbours changes by over 0.3 Å. Any band still running 120 minutes into the search is stopped, and so is any relaxation at 180 minutes.", "Fixed settings of the denser bands in PET-MAD: up to 12 hops that still have no saddle, and may decide the easiest path or the barrier that was asked for, get such bands from two starts, and keep the lower. Those have 7 to 35 images between their ends, whatever number the run has set, and springs of 5 eV/Å². FIRE moves them whole for up to 250 steps, and only then do their top images climb, by BFGS. They are given up 220 minutes into the search, and in this potential the search's other two limits on time are 180 minutes longer than usual.", "Fixed settings of DFT's correction of a hop: it takes up to 10 quasi-Newton steps, which start from the potential's force constants and move no atom over 0.2 Å. They end once the next is predicted to change the energy by under 0.02 eV, or 0.06 after the last that is allowed, and that change is added. A saddle whose first forces reach 0.15 eV/Å (rms) is also tested by a step off it, if any step is left.", "The values leave out spin–orbit coupling."], "caution": "Some of these results are doubtful; see the notes after them.", "structure": {"origin_choice": 2, "cell": {"a": 6.306, "c": 5.568}, "sites": [["Sr", "2a", 0.75, 0.25, 0], ["Au", "2c", 0.25, 0.25, 0.1756], ["Au", "4e", 0, 0, 0.5], ["Ge", "2c", 0.25, 0.25, 0.7309]], "relaxed_in": "r²SCAN", "starting_structure": "a measured one from the Crystallography Open Database"}, "values": {"barrier_eV": 0.08, "path_crosses_the_crystal": "in the ab plane", "hops_calculated_in_DFT": [{"between": "form B and form A", "length_Å": 1.24, "direction": "along ⟨110⟩", "saddle_above_the_lowest_form_eV": 0.08}], "energy_above_the_lowest_form_eV": {"form B": 0.0, "form A": 0.02}, "size_correction_in_the_barrier_eV": 0.08, "by_the_learned_potential_alone": {"barrier_eV": 0.09, "energies_along_the_limiting_hop_without_size_correction_eV": [0.04, 0.04, 0.03, 0.04, 0.03, 0.02, 0.01]}}, "ground_state": {"method": "r²SCAN", "program": "dft", "energy_above_hull_meV_per_atom": 0, "magnetic_order": "none"}, "notes_on_the_results": {"notes": ["As the potential relaxes it, without DFT, the interstitial can rest in several forms. Form A is at (0.20, 0.75, 0.43), with 4 Au at 2.72 to 2.76 Å, 1 Ge at 2.87 Å and 2 Sr at 2.96 to 3.29 Å. Form B, which is as low, is a pair of Au atoms 2.69 Å apart, in place of one on a site of Au2. Form C, which is 0.74 eV higher, is at (0.00, 0.00, 0.00), with 4 Au at 2.67 to 2.82 Å, 2 Ge at 2.73 Å and 2 Sr at 2.80 Å.", "As the potential relaxes it, form A has equivalent places 0.6 Å apart, which the search counts as one. No saddle was sought for the step between them, so if the path needs that step, the barrier may be higher.", "In the potential the limiting hop only rises, with no saddle, so its top is the interstitial at its upper end.", "On the potential's interstitial and saddle, r²SCAN found forces of 0.06 eV/Å (rms). Relaxing them in r²SCAN moved atoms by up to 0.07 Å. That took 1 step for the interstitial and 1 step for the saddle.", "Of 25 candidate hops, the potential has a finished band for 13. The search dropped 6 of the 25 beforehand, for lying over about 5 eV halfway or for sliding to another resting place. With no correction for the cell's size, it has the limiting hop's top at 0.04 eV. The lowest hops that this calculation left to the potential are one from form A to form A, of 0.82 Å, with its top at 0.02 eV; one from form B to form C, in which 2 atoms move together, by 3.61 and 1.24 Å, at 0.97 eV; one from form A to form C, of 3.14 Å, at 0.99 eV. Those with no finished band include one from form C to form C, in which 2 atoms move, by 2.79 and 2.78 Å, whose roughly relaxed middle lies at 1.07 eV.", "No barrier is given for all three directions, since DFT didn't settle the saddle in 10 steps from the learned potential's structure.", "In the supercell the potential has 0.04 eV for the saddle that limits its own easiest path, and on the same structures, with no atom moved, a second potential, PET-OMat, has 0.05 eV."]}, "run_times": {"this_property": ["The learned potential PET-MAD, relaxations and nudged elastic bands for an interstitial's hops, then single points of the smaller cell in PET-OMat (81 atoms, at least 13 paths, minima and saddles relaxed again with 321 atoms): 33 min on 16 vCPUs (AMD EPYC).", "The learned potential PET-MAD, finite-difference Hessian to precondition DFT's steps, 3 runs (81 atoms): 1.8 min each on 4 vCPUs (AMD EPYC), summing to 5.3 min.", "r²SCAN single point, 6 runs (81 atoms, 32 k-points): 2.6 to 4.2 min each on 16 vCPUs (AMD EPYC), summing to 20 min.", "Together these used 15 vCPU-hours."]}}